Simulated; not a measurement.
{"property": "core-level binding energies and their shifts (XPS)", "surface": "fluorinated monoclinic HfO₂(-111), with 18.3 F per nm²", "species": "MoO2Cl2 (dichlorodioxomolybdenum), adsorbed whole. 1 of its O is bonded to 1 Hf of the surface; its Mo is bonded to 1 F of the surface. Within the slab 1 Hf–F bond opened.", "structure_from": "r²SCAN+rVV10 in our DFT code relaxed it, after a search with a learned potential. It's the lowest structure found in which the adsorbate stays whole, and its reactions, which may lead lower, weren't searched for. In that functional it lies at -1.11 eV from the clean slab and the free adsorbate.", "series": ["Core levels after adsorption of compounds of Mo on fluorinated monoclinic HfO₂(-111), with 18.3 F per nm², changing the ligands", "Core levels after adsorption of MoO2Cl2 on fluorinated crystalline oxides, changing the oxide", "Core levels after adsorption of MoO2Cl2 on monoclinic HfO₂(-111), changing how the surface is ended"], "slab": "The slab was cut from the bulk crystal, with 3 trilayers, of which the lowest is held. Some of the top layer's O were each exchanged for two F, at places that were sought with the learned potential PET-MAD and ranked in r²SCAN+rVV10. That layer is an oxyfluoride, with about a quarter of the F below the surface. Its back has the same ending, which is held too. Here its cell has 48 F, 36 Hf, 50 O, Mo and 2 Cl in all, on 1.31 nm², which makes 0.76 of the added species per nm². The clean face is metastable, as a rearranged form of a slab of 132 atoms lies about 2.0 eV lower in r²SCAN+rVV10.", "definition": "A binding energy is the energy that takes one electron out of that atom's core shell, with the other electrons relaxed and the nuclei held, as in the main line of an X-ray photoelectron spectrum (XPS). It counts from the clean face's vacuum level, with the substrate's own lines held where they are on the clean face, as spectra are aligned in practice. A measured spectrum counts from the sample's Fermi level, and so lies several eV lower, so it's the distances between the lines here, the substrate's included, that compare with one. A shift is this line less the other, so that a positive one is a higher binding energy. Its initial-state part is the change in the depth of the shell's Kohn–Sham level without a hole, and its final-state part is the rest, which is negative where the hole is better screened. Satellites, multiplets and vibrations are left out.", "method": "Plane-wave PAW DFT in VASP 6.6.1, in r²SCAN, HSE06 and PBEsol, all on that one structure, with a cutoff of 450 eV, real-space projectors, Gaussian smearing of 0.05 eV, the Γ point, and the Coulomb kernel cut off across the vacuum. The PAW files are F, Hf_sv_GW, O, Mo_sv and Cl_GW. Each energy is the difference of two self-consistent total energies, with and without the hole (ΔSCF). The hole is spherical and has no spin, and the rest of the core is frozen. The runs have no spin. The electron leaves the slab. Our own classical correction turns the thin slab, with a hole in every cell, into a thick solid with one hole. It treats the hole as a charge in a layered dielectric (after Komsa and Pasquarello, Phys. Rev. Lett. 110, 095505, 2013), whose permittivity is the slab's own answer to a field in r²SCAN. With a hole the bands' fillings are held, with few or no empty bands, so VASP's warnings of too few bands and of their order are expected. The energy is minimised until a step gains under 3 meV, or for at most 16 steps (twice, if those still gain over 30), in PBEsol from the ground state's orbitals, and then in each other functional from the last one's. That aims at the state which grows out of the ground state, though where the hole pulls an empty level down, electrons can drift into it. Charges are Bader's, from critic2, and count the hole's own. They're only a rough guide to a shift, since a hole makes its atom's basin swell, and the border between two atoms of one element moves easily. So a species' gain of Bader electrons overstates what the hole draws from the slab, most of all where its atom is bonded to the surface. A bond here is a distance within about 0.4 Å of the sum of two covalent radii.", "scale": "", "known_errors": "Our lab check was on OH, water and small molecules on oxides, half of them on TiO₂. r²SCAN missed 14 measured shifts between two lines of one element in one sample by 0.30 eV on average, or 11% of their mean size (HSE06 by 0.31 eV and PBEsol by 0.29 eV), and by 1.1 at most, and had the right sign in 14 of the 14 of 0.2 eV or more. It missed 4 distances between lines of unlike elements by 0.34 eV on average, or 0.16% (HSE06 by 0.26 eV and PBEsol by 0.53 eV), and by 0.5 at most. That met our own marks. It had no case like this one, with such a species on this sort of substrate, so these values' errors may be larger. A transition metal's own line in a compound is less sure: r²SCAN missed 6 measured shifts of Ti, Cr, Fe and Co between gases by 0.45 eV on average, or 18% (HSE06 by 0.30 eV). The scale of Mo and Hf is set in a metallic crystal, and carries over to other materials less well. On such scales r²SCAN's binding energies of gases were off from measurements by -0.1 to +0.1 eV for Sn, -1.2 to -0.3 eV for Ti, -1.1 to -0.3 eV for Cr, +0.3 to +0.4 eV for Fe and +0.2 to +0.9 eV for Co (at most 0.3%), and no other element was tested. A distance between such a line and another element's has that error too, and shifts between like compounds should be surer. On the molecules by which we chose the PAW files, r²SCAN's shifts differed on average from those of all-electron PySCF, whose whole core relaxes, by 0.17 eV for Mo (3%; 4 molecules; 0.04 eV in the final-state part alone), 0.03 eV for O (2%; 8 molecules; 0.05 eV in the final-state part alone), 0.09 eV for Cl (3%; 7 molecules; 0.03 eV in the final-state part alone), 0.04 eV for Hf (2%; 3 molecules; 0.25 eV in the final-state part alone) and 0.03 eV for F (3%; 8 molecules; 0.01 eV in the final-state part alone). In tests on a few insulators and semiconductors, a line moved by 0.03 eV on average and 0.16 at most with the holes twice as far apart, at the same coverage (21 holes, in PBEsol); by 0.03 eV on average and 0.10 at most with a thicker slab (9 holes, in PBEsol); by 0.01 eV on average and 0.08 at most with a finer k-mesh (15 holes, in PBEsol); by 0.03 eV on average and 0.13 at most with a cutoff of 600 eV and exact projectors (9 holes, in r²SCAN). Between our thin slabs of one compound, the distance of the substrate's own lines from each other varies by up to about 0.4 eV (0.7 in SrTiO₃). No shift of a surface species from a free molecule was checked against measurements, and such a one also has the error of the face's vacuum level. The lines are for this coverage, and include the field of the species in the other cells. In three PBEsol tests outside metals, a quarter of the coverage moved a line by 0.14 to 0.37 eV, or 14 to 27% of the species' change to the vacuum level. A line also depends on its structure: bonds 0.02 Å shorter moved one molecule's Hf 4f by 0.22 eV.", "substrate": {"about": "Its own lines are of a hole on one atom near the clean slab's middle, which is only 5 Å under its outermost atoms, moved by their initial-state shifts to the mean of that element's atoms there.", "binding_energy_eV": {"Hf 4f7/2": {"r²SCAN": 23.8, "HSE06": 23.9, "PBEsol": 23.3}, "O 1s": {"r²SCAN": 537.84, "HSE06": 537.95, "PBEsol": 537.83}}, "standard_deviation_of_those_atoms'_levels_in_r²SCAN_eV": {"Hf": 0.08, "O": 0.21}, "electronic_permittivity_in_the_slab's_middle_in_r²SCAN": 4.4, "change_of_the_vacuum_level_from_the_clean_face's_in_r²SCAN_eV": -0.57}, "lines": [{"line": "Mo 3d5/2", "atom": "Mo1", "which_is": "Mo in MoO2Cl2, bonded to 2 O and 2 Cl, and to F of the surface", "atoms_like_it_with_itself": 1, "bond_lengths_ang": {"O": [1.66, 1.75], "Cl": [2.22, 2.24], "surface F": [2.34]}, "height_over_the_clean_face's_outermost_heavy_atom_ang": 1.3, "doubt": "Its energy was slow to settle, probably as electrons drifted into a level that the hole pulls down. So every functional's value may include some or all of that transfer, and a measured line may be split, or lie higher. The functionals differ by over 1 eV, which is far more than usual.", "binding_energy_eV": {"r²SCAN": 239.82, "HSE06": 240.6, "PBEsol": 239.24}, "shifts": [{"from": "free MoO2Cl2's Mo bonded to 2 O and 2 Cl", "eV": {"r²SCAN": 0.21, "HSE06": 0.32, "PBEsol": 0.09}, "initial-state_part_in_r²SCAN_eV": 1.57, "final-state_part_in_r²SCAN_eV": -1.36}], "in_r²SCAN": {"bader_charge_without_and_with_the_hole_e": [2.51, 2.21], "species'_gain_of_bader_electrons_with_the_hole": 0.19, "correction_for_the_hole's_images_already_included_eV": 2.84}}, {"line": "O 1s", "atom": "O2", "which_is": "O in MoO2Cl2, bonded to Mo, and to Hf of the surface", "atoms_like_it_with_itself": 1, "bond_lengths_ang": {"Mo": [1.75], "surface Hf": [2.18]}, "height_over_the_clean_face's_outermost_heavy_atom_ang": 0.0, "binding_energy_eV": {"r²SCAN": 538.19, "HSE06": 538.23, "PBEsol": 538.19}, "shifts": [{"from": "the substrate's own line", "eV": {"r²SCAN": 0.35, "HSE06": 0.29, "PBEsol": 0.36}, "initial-state_part_in_r²SCAN_eV": 0.51, "final-state_part_in_r²SCAN_eV": -0.16}, {"from": "free MoO2Cl2's O bonded to Mo", "eV": {"r²SCAN": -0.2, "HSE06": -0.21, "PBEsol": -0.27}, "initial-state_part_in_r²SCAN_eV": 1.0, "final-state_part_in_r²SCAN_eV": -1.2}], "in_r²SCAN": {"bader_charge_without_and_with_the_hole_e": [-0.97, -0.64], "species'_gain_of_bader_electrons_with_the_hole": 0.16, "correction_for_the_hole's_images_already_included_eV": 2.79}}, {"line": "Cl 2p3/2", "atom": "Cl3", "which_is": "Cl in MoO2Cl2, bonded to Mo", "atoms_like_it_with_itself": 2, "bond_lengths_ang": {"Mo": [2.24]}, "height_over_the_clean_face's_outermost_heavy_atom_ang": 2.1, "binding_energy_eV": {"r²SCAN": 206.11, "HSE06": 206.2, "PBEsol": 206.06}, "shifts": [{"from": "free MoO2Cl2's Cl bonded to Mo", "eV": {"r²SCAN": -0.44, "HSE06": -0.39, "PBEsol": -0.51}, "initial-state_part_in_r²SCAN_eV": 0.79, "final-state_part_in_r²SCAN_eV": -1.23}], "in_r²SCAN": {"bader_charge_without_and_with_the_hole_e": [-0.39, 0.17], "species'_gain_of_bader_electrons_with_the_hole": 0.12, "range_of_the_like_atoms'_initial-state_shifts_from_this_one_eV": [0.0, 0.2], "correction_for_the_hole's_images_already_included_eV": 2.89}}, {"line": "O 1s", "atom": "O4", "which_is": "O in MoO2Cl2, bonded to Mo", "atoms_like_it_with_itself": 1, "bond_lengths_ang": {"Mo": [1.66]}, "height_over_the_clean_face's_outermost_heavy_atom_ang": 1.2, "binding_energy_eV": {"r²SCAN": 538.56, "HSE06": 538.69, "PBEsol": 538.53}, "shifts": [{"from": "the substrate's own line", "eV": {"r²SCAN": 0.72, "HSE06": 0.74, "PBEsol": 0.7}, "initial-state_part_in_r²SCAN_eV": 0.89, "final-state_part_in_r²SCAN_eV": -0.17}, {"from": "free MoO2Cl2's O bonded to Mo", "eV": {"r²SCAN": 0.17, "HSE06": 0.25, "PBEsol": 0.07}, "initial-state_part_in_r²SCAN_eV": 1.38, "final-state_part_in_r²SCAN_eV": -1.21}], "in_r²SCAN": {"bader_charge_without_and_with_the_hole_e": [-0.67, -0.45], "species'_gain_of_bader_electrons_with_the_hole": 0.14, "correction_for_the_hole's_images_already_included_eV": 2.85}}, {"line": "Hf 4f7/2", "atom": "Hf5", "which_is": "surface Hf bonded to 3 O and 4 F, and to O of the species", "atoms_like_it_with_itself": 1, "bond_lengths_ang": {"O": [1.97, 2.08, 2.31], "F": [2.05, 2.07, 2.13, 2.39], "species O": [2.18]}, "height_over_the_clean_face's_outermost_heavy_atom_ang": -2.1, "binding_energy_eV": {"r²SCAN": 24.72, "HSE06": 24.85, "PBEsol": 24.16}, "shifts": [{"from": "the substrate's own line", "eV": {"r²SCAN": 0.92, "HSE06": 0.95, "PBEsol": 0.86}, "initial-state_part_in_r²SCAN_eV": 0.74, "final-state_part_in_r²SCAN_eV": 0.18}], "in_r²SCAN": {"bader_charge_without_and_with_the_hole_e": [2.73, 2.92], "correction_for_the_hole's_images_already_included_eV": 2.42}}, {"line": "F 1s", "atom": "F6", "which_is": "surface F bonded to Hf, and to Mo of the species", "atoms_like_it_with_itself": 1, "bond_lengths_ang": {"Hf": [1.98], "species Mo": [2.34]}, "height_over_the_clean_face's_outermost_heavy_atom_ang": -0.6, "binding_energy_eV": {"r²SCAN": 691.83, "HSE06": 691.82, "PBEsol": 691.7}, "in_r²SCAN": {"bader_charge_without_and_with_the_hole_e": [-0.72, -0.01], "correction_for_the_hole's_images_already_included_eV": 2.56}}, {"line": "Hf 4f7/2", "atom": "Hf7", "which_is": "surface Hf bonded to 4 F and 4 O", "atoms_like_it_with_itself": 1, "bond_lengths_ang": {"F": [1.98, 2.07, 2.19, 2.21], "O": [2.07, 2.12, 2.2, 2.35]}, "height_over_the_clean_face's_outermost_heavy_atom_ang": -2.3, "binding_energy_eV": {"r²SCAN": 24.9, "HSE06": 25.03, "PBEsol": 24.32}, "shifts": [{"from": "the substrate's own line", "eV": {"r²SCAN": 1.1, "HSE06": 1.13, "PBEsol": 1.03}, "initial-state_part_in_r²SCAN_eV": 0.88, "final-state_part_in_r²SCAN_eV": 0.22}], "in_r²SCAN": {"bader_charge_without_and_with_the_hole_e": [2.74, 2.92], "correction_for_the_hole's_images_already_included_eV": 2.38}}, {"line": "F 1s", "atom": "F8", "which_is": "surface F bonded to Hf", "atoms_like_it_with_itself": 1, "bond_lengths_ang": {"Hf": [1.92]}, "height_over_the_clean_face's_outermost_heavy_atom_ang": -0.5, "binding_energy_eV": {"r²SCAN": 691.14, "HSE06": 691.15, "PBEsol": 691.04}, "in_r²SCAN": {"bader_charge_without_and_with_the_hole_e": [-0.68, 0.04], "correction_for_the_hole's_images_already_included_eV": 2.47}}], "agreement_of_the_functionals": {"shifts_whose_sign_they_agree_on": 6, "shifts_whose_sign_they_disagree_on": 0, "other_shifts_within_0.1_eV_of_zero_in_one_or_more": 2, "their_mean_span": "0.11 eV, or 22% of the shifts' mean size"}, "clean_face's_top_atoms'_binding_energies_in_r²SCAN_eV": ["F bonded to Hf, 0.0 Å deep: 690.96", "Hf bonded to 5 F and 3 O, 1.8 Å deep: 24.59", "O bonded to 3 Hf, 1.9 Å deep: 538.40", "F bonded to 2 Hf, 0.9 Å deep: 692.22", "F bonded to 3 Hf, 1.4 Å deep: 693.89", "Hf bonded to 5 F and 4 O, 2.1 Å deep: 25.17", "Hf bonded to 3 O and 4 F, 2.2 Å deep: 24.73", "Hf bonded to 3 F and 4 O, 2.7 Å deep: 24.60"], "structure": {"about": "In Å, with z along the outward normal. The atoms with lines are numbered, and the rest of the species and the slab's nearest atoms follow.", "cell_ang": [[11.87, 0.0, 0.0], [-4.945, 11.033, 0.0], [0.0, 0.0, 24.0]], "atoms": ["Mo1 0.00 0.00 0.00", "O2 1.10 -0.16 -1.35", "Cl3 -0.74 1.97 0.75", "O4 -1.17 -1.18 -0.07", "Hf5 1.75 -0.55 -3.40", "F6 -1.12 0.85 -1.87", "Hf7 -0.72 1.77 -3.58", "F8 -3.07 2.98 -1.77", "Cl 1.27 -0.62 1.72", "Hf -3.98 3.16 -3.45", "O 1.31 1.37 -3.43", "F 3.28 -1.07 -2.14", "F 0.54 -2.14 -2.87", "F 0.03 3.13 -2.21", "O 1.66 -1.00 -5.42", "O -0.39 -0.24 -4.20", "F 3.66 -0.07 -4.20", "F -1.95 3.55 -3.94", "O -1.11 1.75 -5.75", "F -2.85 1.18 -3.66", "O 0.48 3.56 -4.52", "F 2.80 -2.66 -3.80", "F -5.19 1.64 -2.75", "F -2.41 -1.67 -2.44", "O -4.40 5.06 -3.16", "F 8.08 0.02 -1.28", "F -1.74 5.74 -2.44", "Hf 2.11 3.19 -3.09", "F 3.80 1.94 -2.46", "Hf 4.83 -1.93 -3.39", "Hf 0.01 -0.05 -6.37", "Hf -1.27 -2.09 -4.04", "Hf 7.73 -0.49 -3.07"]}, "run_times": ["the ground state of a slab in VASP, in PBEsol and then r²SCAN and then HSE06, with its answer to a field (137 atoms): 3,017 s on 16 vCPUs (AMD EPYC).", "a core hole of a slab in VASP, in PBEsol and then r²SCAN and then HSE06, 8 runs (137 atoms): 2,585 to 3,845 s each on 16 vCPUs (AMD EPYC)."]}